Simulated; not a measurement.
{"formula": "InOF", "space_group": "Fddd", "property": "electronic permittivity and Born charges", "method": {"name": "HSE06 perturbation theory, with the ions held, on the structure from r²SCAN", "program": "dft", "known_error": "In our tests of HSE06 on 19 crystals without moments, the electronic permittivity was typically 2% from the measured one, and at worst 35% too low."}, "notes": ["The indices and the reflectance, at normal incidence, hold well below the gap and above the vibrations, and the polarisability is by Clausius and Mossotti's relation. A single permittivity is a mean over directions, and the single index and the reflectance follow from the mean electronic permittivity. The principal indices are listed lowest first, and the birefringence is their spread.", "Tensors have x along a and y in the plane of a and b, and a Born tensor is that of the atom at its site's listed position, with a row for each direction of the field.", "The structure's stability wasn't tested in HSE06.", "The remaining notes are on the crystal's structure and ground state.", "The gap of an oxide of Zn, Cd, In or tetravalent Sn in r²SCAN is often half the real one."], "values": {"electronic_permittivity": 3.29, "refractive_index": 1.81, "principal_refractive_indices": [1.797, 1.818, 1.824], "birefringence": 0.028, "reflectance_below_the_gap": 0.084, "electronic_polarisability_Å3_per_formula_unit": 3.91, "electronic_permittivity_tensor": [[3.23, 0, 0], [0, 3.33, 0], [0, 0, 3.3]], "born_charges_e": [{"site": "In", "mean": 3.35, "tensor": [[3.25, 0, 0.26], [0, 3.42, 0], [0.37, 0, 3.39]]}, {"site": "O", "mean": -2.04, "tensor": [[-2.01, -0.45, 0], [-0.41, -2.05, 0], [0, 0, -2.06]]}, {"site": "F", "mean": -1.31, "tensor": [[-1.24, 0.35, -0.13], [0.34, -1.38, 0.55], [-0.12, 0.58, -1.32]]}]}, "structure": {"origin_choice": 2, "cell": {"a": 7.06, "b": 8.392, "c": 10.225}, "sites": [["In", "16f", 0.125, 0.4246, 0.125], ["O", "16g", 0.125, 0.125, 0.4884], ["F", "16c", 0, 0, 0]], "relaxed_in": "r²SCAN", "starting_structure": "a measured one from the Crystallography Open Database"}, "ground_state": {"method": "r²SCAN", "program": "dft", "energy_above_hull_meV_per_atom": 0, "magnetic_order": "none"}, "notes_on_the_results": {"notes": ["The field's k-mesh was a little too coarse. So the response is corrected by two thirds of the change that r²SCAN shows from that mesh to a converged one, since HSE06's electronic permittivity changed by about that share in our tests. Uncorrected, its mean is 3.26."]}, "run_times": {"this_property": ["HSE06 single point (12 atoms, 32 k-points): 28 s on 16 vCPUs (AMD EPYC).", "HSE06 DFPT permittivity and Born charges with their ground state (12 atoms, 32 k-points): 8.0 min on 16 vCPUs (Intel Xeon).", "r²SCAN DFPT permittivity and Born charges with their ground state (12 atoms, 32 k-points): 39 s on 4 vCPUs (AMD EPYC).", "r²SCAN DFPT permittivity and Born charges with their ground state (12 atoms, 96 k-points, 384-point k-mesh for the field's response in a reduced basis): 2.8 min on 16 vCPUs (Intel Xeon).", "Together these used 3.0 vCPU-hours."]}}